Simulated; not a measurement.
{"series": "Reduction of Cu(II) with n × fluoride, at a net charge of +2 − n, to Cu(I), with no proton", "what_changes": "the number of ligands, n", "about": "These values are gathered from the members' own records, and the series may have further members that aren't given here. A pair of members is compared in the methods that have both. The methods disagree on it if two put it in opposite orders, each by more than any stated margin, and it's otherwise too close to tell if one is within that margin. Signs are counted likewise. A percentage is null where the mean size is within the margin. Agreement between methods doesn't show that they're right.", "quantities": [{"quantity": "standard potential against the hydrogen electrode, in V, with 12 outer waters", "methods_and_checks": ["Single points in def2-TZVPD and SMD water, with any CCSD(T) in a local approximation (DLPNO) and near its basis limit, on B3LYP-D4's structures and vibrations of the lowest forms that a learned potential proposed, at 25 °C. Any CCSD(T) has ωB97M-V's outer waters. All methods share their arrangements, which scatter by about 6 kJ/mol a solute, so small differences between members may be chance. Against 76 potentials that were measured, or follow from measured constants, ωB97M-V's values with 12 outer waters were 0.20 V off on average (34% of their mean size), with a mean error of +0.12. The other methods' average misses were: PBE0-D3(BJ) 0.19, r²SCAN-D4 0.31, CCSD(T) 0.08 (on 12). Between like-charged cases that differ only in the ion or the ligand, the 104 changes were off by 35% of their measured mean size, and 96% of the 83 of 0.2 V or more had the right sign. Within one oxidation state, the 46 changes were off by 14% of their measured mean size, and 100% of the 35 of 0.2 V or more had the right sign. The check of ωB97M-V, whose marks were 0.3 V, 50% and 85%, was passed."], "members": [{"member": "n = 1", "note": "[CuF(H₂O)₅]⁺ + e⁻ ⇌ [CuF(H₂O)₃] + 2 H₂O.", "ωB97M-V": 0.05, "PBE0-D3(BJ)": 0.2, "r²SCAN-D4": -0.1}, {"member": "n = 2", "note": "[CuF₂(H₂O)₄] + e⁻ ⇌ [CuF₂(H₂O)₂]⁻ + 2 H₂O. Its record lists a doubt.", "ωB97M-V": 0.01, "PBE0-D3(BJ)": 0.2, "r²SCAN-D4": -0.07}, {"member": "n = 3", "note": "[CuF₃(H₂O)₃]⁻ + e⁻ ⇌ [CuF₃]²⁻ + 3 H₂O. Its record lists a doubt.", "ωB97M-V": -0.15, "PBE0-D3(BJ)": -0.07, "r²SCAN-D4": -0.31}], "agreement": {"margin": 0.05, "all methods": {"on_each_member's_sign": {"agree": 1, "disagree": 2}, "on_each_pair's_order": {"agree": 2, "disagree": 0, "too_close_to_tell": 1}}, "PBE0-D3(BJ) against ωB97M-V": {"on_each_member's_sign": {"agree": 1, "disagree": 0, "too_close_to_tell": 2}, "on_each_pair's_order": {"agree": 2, "disagree": 0, "too_close_to_tell": 1}, "mean_difference": 0.14, "mean_absolute_difference_as_percent_of_the_mean_size": 200.0, "mean_absolute_difference_in_changes_between_members_as_percent_of_their_mean_size": 55.0}, "r²SCAN-D4 against ωB97M-V": {"on_each_member's_sign": {"agree": 1, "disagree": 0, "too_close_to_tell": 2}, "on_each_pair's_order": {"agree": 2, "disagree": 0, "too_close_to_tell": 1}, "mean_difference": -0.13, "mean_absolute_difference_as_percent_of_the_mean_size": 185.7, "mean_absolute_difference_in_changes_between_members_as_percent_of_their_mean_size": 40.0}}}, {"quantity": "standard potential against the hydrogen electrode, in V, with no outer waters", "methods_and_checks": ["Single points in def2-TZVPD and SMD water, with any CCSD(T) in a local approximation (DLPNO) and near its basis limit, on B3LYP-D4's structures and vibrations of the lowest forms that a learned potential proposed, at 25 °C. Each species' form was chosen by ωB97M-V, allowing for outer waters, and so needn't be its lowest without them, or in another method. Against 76 potentials that were measured, or follow from measured constants, ωB97M-V's values with no outer waters were 0.47 V off on average (83% of their mean size), with a mean error of +0.43. The other methods' average misses were: PBE0-D3(BJ) 0.36, r²SCAN-D4 0.27, LC-ωPBE-D3(BJ) 0.44, CCSD(T) 0.29 (on 12). Between like-charged cases that differ only in the ion or the ligand, the 104 changes were off by 29% of their measured mean size, and 99% of the 83 of 0.2 V or more had the right sign. Within one oxidation state, the 46 changes were off by 18% of their measured mean size, and 100% of the 35 of 0.2 V or more had the right sign. The check of ωB97M-V, whose marks were 0.3 V, 50% and 85%, was missed."], "members": [{"member": "n = 1", "note": "[CuF(H₂O)₅]⁺ + e⁻ ⇌ [CuF(H₂O)₂] + 3 H₂O.", "ωB97M-V": 0.5, "PBE0-D3(BJ)": 0.33, "r²SCAN-D4": 0.11, "LC-ωPBE-D3(BJ)": 0.62}, {"member": "n = 2", "note": "[CuF₂(H₂O)₄] + e⁻ ⇌ [CuF₂]⁻ + 4 H₂O. Its record lists a doubt.", "ωB97M-V": 0.39, "PBE0-D3(BJ)": 0.26, "r²SCAN-D4": 0.02, "LC-ωPBE-D3(BJ)": 0.57}, {"member": "n = 3", "note": "[CuF₃(H₂O)]⁻ + e⁻ ⇌ [CuF₃]²⁻ + H₂O. Its record lists a doubt.", "ωB97M-V": -0.41, "PBE0-D3(BJ)": -0.64, "r²SCAN-D4": -0.78, "LC-ωPBE-D3(BJ)": -0.37}], "agreement": {"margin": 0.05, "all methods": {"on_each_member's_sign": {"agree": 2, "disagree": 0, "too_close_to_tell": 1}, "on_each_pair's_order": {"agree": 2, "disagree": 0, "too_close_to_tell": 1}}, "PBE0-D3(BJ) against ωB97M-V": {"on_each_member's_sign": {"agree": 3, "disagree": 0}, "on_each_pair's_order": {"agree": 3, "disagree": 0}, "mean_difference": -0.177, "mean_absolute_difference_as_percent_of_the_mean_size": 40.8, "mean_absolute_difference_in_changes_between_members_as_percent_of_their_mean_size": 11.0}, "r²SCAN-D4 against ωB97M-V": {"on_each_member's_sign": {"agree": 2, "disagree": 0, "too_close_to_tell": 1}, "on_each_pair's_order": {"agree": 3, "disagree": 0}, "mean_difference": -0.377, "mean_absolute_difference_as_percent_of_the_mean_size": 86.9, "mean_absolute_difference_in_changes_between_members_as_percent_of_their_mean_size": 2.2}, "LC-ωPBE-D3(BJ) against ωB97M-V": {"on_each_member's_sign": {"agree": 3, "disagree": 0}, "on_each_pair's_order": {"agree": 2, "disagree": 0, "too_close_to_tell": 1}, "mean_difference": 0.113, "mean_absolute_difference_as_percent_of_the_mean_size": 26.2, "mean_absolute_difference_in_changes_between_members_as_percent_of_their_mean_size": 15.4}}}]}